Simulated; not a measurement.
{"formula": "MoMn2Co", "space_group": "Fm-3m", "property": "Bader charges", "method": {"name": "r²SCAN, with Bader's analysis of the density", "program": "our DFT code", "known_error": "In our tests on over 100 crystals, our DFT code's and VASP's mean charges of an element differed by 0.01 e in the median, and by about 0.3 e at most, in perchlorates, where our DFT code's match a calculation with all the electrons."}, "notes": ["A Bader charge is not an oxidation state: in a salt it's usually smaller, and in an alloy it also counts how the atoms share the space.", "Our own script averages the atoms' charges, and gives any maximum of the density on a bond between two like atoms of a non-metal or metalloid to those atoms.", "Electrons between the atoms, as in an electride, count as an atom's unless the density has a maximum there.", "The remaining notes are on the crystal's structure and ground state.", "r²SCAN puts the magnetic metals Cr, Fe and Co too low in energy beside many of their compounds, so one that has been made can seem unstable, most of all where that element is among its competing phases.", "r²SCAN can give a metal moments that are too large, or that the real one lacks, and can choose the wrong order."], "structure": {"cell": {"a": 5.886}, "sites": [["Mo", "4a", 0, 0, 0], ["Mn", "8c", 0.25, 0.25, 0.25], ["Co", "4b", 0.5, 0.5, 0.5]], "relaxed_in": "r²SCAN", "starting_structure": "a calculated one from the Alexandria database"}, "values": {"mean_charges_e": {"Mo": 0.04, "Mn": 0.22, "Co": -0.49}, "mean_basin_volumes_Å3": {"Mo": 15.5, "Mn": 11.3, "Co": 12.9}}, "ground_state": {"method": "r²SCAN", "program": "our DFT code", "energy_above_hull_meV_per_atom": 181, "magnetic_order": "ferrimagnetic"}, "run_times": {"this_property": ["Our DFT code, r²SCAN single point with Bader charges (4 atoms, 16×16×16 k-mesh, spin-polarised): 36 s on 4 vCPUs (AMD EPYC)."]}}